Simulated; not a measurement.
{"material": "amorphous SiO₂/largely crystalline HfO₂ with an oxide layer of 50% Ag and 50% V", "family": "dipole layers between amorphous silica and largely crystalline hafnia", "design": {"dopant": "Ag", "codopant": "V", "share": 50}, "added_cations_1e14_per_cm2": {"Ag": 3.63, "V": 3.63}, "method": "Learned potentials made this structure. NEP89 quenched the two films, and PET-MAD relaxed them, and then, with every mass set to 25 u, melted the middle of the stack at 5000 K, held it at 3200 K for 4.5 ps, cooled it to 1400 K in 9 ps and then to 100 K, and relaxed it. r²SCAN at 500 eV (PAW, Γ point, dipole correction) then relaxed it for up to 12 steps, towards 0.12 eV/Å. Atoms tagged 0 stayed where the potentials put them, and those tagged 2 moved as one body. The undoped stacks' and crystalline oxides' values were calculated beforehand in the DFT code, with the same PAW files. A threshold shift is the vacuum step of a blank, which is the same stack with a layer of HfO₂, less this stack's.", "check_against_measurements": "This method missed its check: for six elements, differences between mean shifts were 0.32 V off, where 0.25 was allowed and predicting no change gives 0.44. That supports a large change's direction, and not its size. The other quantities are unchecked. No measured shift was compared for Ag. No measured shift was compared for V.", "limits": "There is no silicon channel, gate metal or fixed charge, and the layer was put at the interface by hand. The potentials have no explicit long-range electrostatics. PET-MAD's energies favour large dipoles more than r²SCAN's do, so it probably exaggerates differences between layers. The slab's free faces can set its gap. The melt's height is fixed by an assumed volume for each oxide, which the added thickness mostly repeats.", "note": "This is one small glass. Its step scatters from glass to glass by 0.6 to 1.2 V, depending on the layer, so only the mean of many is a prediction. A state's shares are as the DFT code divides it among the atoms, and another division would give other shares.", "zero_of_the_shifts": "The blank only adds HfO₂ to HfO₂, which should shift nothing, yet its vacuum step lies 0.26 ± 0.05 V from that of the stack with no layer, for an unknown cause. So the zero of these shifts is unsure by about that much, and those from the blank were mostly more negative than the measured ones.", "threshold_shift_of_all_cells_V": {"mean": -0.588, "standard_error": 0.077, "cells": 123, "mean_from_the_stack_with_no_layer": -0.32}, "r2SCAN": {"vacuum_step_hafnia_less_silica_eV": 0.378, "slab_gap_eV": 0.919, "highest_filled_state_shares": {"O": 0.56, "Si": 0.0, "Hf": 0.04, "V": 0.0, "Ag": 0.4}, "lowest_empty_state_shares": {"O": 0.27, "Si": 0.02, "Hf": 0.0, "V": 0.7, "Ag": 0.01}, "threshold_shift_V": -1.879, "largest_force_left_eV_per_angstrom": 0.085, "dopants": {"Ag": {"effective_coordination_number": 3.03, "oxygen_bond_angstrom": 2.26, "share_of_its_oxygens_on_Si": 0.17, "share_of_its_oxygens_on_Hf": 0.75}, "V": {"effective_coordination_number": 3.73, "oxygen_bond_angstrom": 1.701, "share_of_its_oxygens_on_Si": 0.44, "share_of_its_oxygens_on_Hf": 0.38}}, "Si_O_Si_bridges": 44, "oxygens_on_one_Si": 8, "O_O_bonds": 0}, "structure_from_the_learned_potentials": {"cell_angstrom": [10.5, 10.5, 29.0], "elements": "O Si O O O O Si O O O Si O O O Si O O Si O Si O Si O O O Si O Si Si O Si Si O O O O Si O O O O O Si O O O O O Si Si Si Si O O O O O O O O Si O O Si Si Si O O Si O Si O O Hf O Hf Hf Hf Hf O Hf O Hf Hf O O Hf O Hf O Hf O Hf O O Hf O O O Hf O Hf O O O O O O O O O O Hf O O O O O O O O O O O Hf Hf Hf O Hf O O Hf O O O O Hf O Hf O Hf O O O O V O O O Ag O V O O Ag V V O Ag O O O Ag O", "tags": "01010000100110100100010101110100001000111101111011010101101111101001001111221122122112121211222211111221222112212122211112221221111212111222212111111111111111111111", "positions_angstrom": [[2.121, 7.28, 5.126], [6.81, 9.447, 9.563], [10.264, 1.556, 7.861], [4.552, 5.426, 16.117], [2.691, 8.242, 7.615], [8.355, 8.876, 6.68], [4.831, 10.38, 6.01], [0.05, 10.174, 5.9], [3.679, 9.709, 12.2], [6.27, 8.581, 8.248], [0.687, 0.964, 6.637], [1.664, 9.359, 10.879], [1.285, 2.549, 9.911], [10.127, 7.461, 5.497], [1.446, 7.761, 11.134], [0.096, 8.623, 7.913], [5.405, 4.219, 6.276], [5.628, 4.675, 9.855], [1.073, 3.748, 7.466], [0.381, 2.865, 8.62], [3.674, 9.359, 5.431], [9.866, 4.12, 12.979], [3.021, 3.514, 5.603], [8.298, 8.935, 10.039], [0.8, 4.905, 5.142], [4.425, 4.466, 14.824], [0.049, 7.819, 15.435], [5.246, 9.921, 11.993], [0.868, 6.426, 5.71], [5.502, 3.022, 9.942], [1.425, 3.586, 5.89], [3.498, 0.993, 8.232], [4.831, 1.484, 5.536], [4.603, 10.494, 7.602], [6.854, 0.633, 9.631], [6.742, 6.724, 6.519], [9.913, 8.779, 6.451], [4.023, 2.496, 7.834], [3.348, 0.596, 9.785], [2.494, 4.1, 11.635], [6.97, 1.493, 14.383], [0.325, 2.922, 12.472], [6.857, 8.356, 6.762], [4.682, 5.344, 11.017], [2.506, 6.82, 11.947], [9.638, 3.825, 9.228], [7.215, 4.815, 10.028], [1.055, 6.288, 7.328], [3.381, 5.418, 12.016], [8.81, 4.89, 10.128], [1.317, 7.613, 8.218], [8.952, 7.707, 10.907], [0.813, 2.128, 5.488], [10.408, 7.792, 11.64], [2.126, 0.716, 7.38], [3.818, 5.305, 13.564], [2.197, 1.34, 11.976], [6.137, 9.443, 5.766], [7.292, 2.498, 11.799], [1.49, 7.068, 9.692], [2.719, 0.033, 11.178], [3.481, 3.207, 15.219], [7.731, 8.44, 15.057], [5.452, 5.758, 6.889], [6.296, 1.801, 10.672], [3.242, 7.932, 6.098], [4.287, 6.706, 6.282], [5.741, 9.056, 10.72], [4.372, 2.923, 6.291], [5.309, 5.519, 8.496], [1.607, 2.767, 11.491], [9.091, 6.47, 9.859], [7.766, 2.064, 19.746], [8.938, 8.189, 16.734], [2.615, 3.357, 21.853], [4.366, 4.771, 22.339], [4.227, 5.595, 18.274], [9.507, 3.0, 19.723], [4.365, 10.018, 22.352], [6.12, 5.883, 22.058], [7.984, 5.757, 18.66], [9.614, 3.353, 21.857], [0.865, 4.768, 22.339], [2.787, 8.302, 19.665], [4.24, 1.909, 20.038], [2.615, 0.631, 22.056], [9.639, 8.406, 19.835], [4.364, 8.644, 23.824], [0.827, 0.48, 18.55], [7.861, 3.395, 23.812], [4.409, 0.553, 18.472], [7.88, 4.494, 20.249], [9.616, 2.102, 23.441], [2.615, 8.605, 21.869], [4.362, 3.399, 23.81], [0.866, 10.016, 22.352], [0.852, 5.408, 16.436], [0.95, 7.28, 19.989], [6.197, 4.855, 18.296], [0.935, 5.734, 18.583], [5.873, 3.922, 14.164], [7.867, 4.769, 22.342], [0.865, 6.203, 23.87], [7.976, 9.688, 20.221], [4.366, 0.96, 23.869], [6.112, 3.358, 21.855], [6.113, 8.606, 21.869], [0.874, 1.941, 19.959], [7.914, 7.157, 20.091], [0.866, 0.958, 23.871], [0.868, 3.397, 23.81], [9.828, 9.525, 17.954], [2.616, 7.35, 23.448], [4.302, 4.518, 20.108], [7.871, 6.202, 23.872], [9.615, 0.626, 22.061], [6.118, 0.631, 22.058], [0.917, 4.508, 20.216], [9.585, 4.474, 18.322], [5.976, 9.868, 18.158], [0.697, 9.824, 20.204], [9.617, 5.881, 22.054], [9.614, 8.602, 21.867], [4.365, 6.204, 23.868], [6.064, 3.14, 19.633], [7.864, 10.016, 22.354], [6.116, 2.106, 23.439], [2.576, 4.398, 18.227], [2.599, 3.1, 19.787], [5.579, 2.137, 17.977], [3.956, 0.609, 16.192], [2.616, 2.107, 23.438], [4.425, 9.693, 20.201], [2.614, 5.883, 22.054], [2.6, 6.907, 18.142], [2.578, 9.806, 18.352], [6.308, 8.574, 19.664], [7.866, 0.957, 23.874], [9.617, 7.349, 23.448], [0.866, 8.644, 23.824], [6.117, 7.352, 23.45], [9.829, 1.742, 17.96], [7.861, 8.643, 23.826], [7.251, 7.606, 17.728], [0.134, 5.294, 13.751], [7.126, 2.826, 13.571], [9.135, 4.713, 11.702], [4.682, 7.247, 19.42], [8.786, 6.03, 15.952], [5.989, 7.051, 15.924], [9.731, 6.994, 18.203], [10.358, 6.12, 15.328], [6.1, 9.497, 13.277], [2.498, 1.822, 17.934], [9.46, 2.847, 16.153], [2.848, 1.811, 16.151], [7.749, 8.901, 13.429], [1.398, 1.266, 15.526], [10.433, 0.515, 14.243], [8.787, 3.442, 14.034], [7.984, 7.59, 12.249], [8.885, 10.051, 13.187], [7.759, 0.668, 17.832], [5.322, 1.011, 11.698]]}, "structure_after_r2SCAN": {"cell_angstrom": [10.5, 10.5, 29.0], "elements": "O Si O O O O Si O O O Si O O O Si O O Si O Si O Si O O O Si O Si Si O Si Si O O O O Si O O O O O Si O O O O O Si Si Si Si O O O O O O O O Si O O Si Si Si O O Si O Si O O Hf O Hf Hf Hf Hf O Hf O Hf Hf O O Hf O Hf O Hf O Hf O O Hf O O O Hf O Hf O O O O O O O O O O Hf O O O O O O O O O O O Hf Hf Hf O Hf O O Hf O O O O Hf O Hf O Hf O O O O V O O O Ag O V O O Ag V V O Ag O O O Ag O", "tags": "01010000100110100100010101110100001000111101111011010101101111101001001111221122122112121211222211111221222112212122211112221221111212111222212111111111111111111111", "positions_angstrom": [[2.121, 7.28, 5.126], [6.884, 9.422, 9.542], [10.264, 1.556, 7.861], [5.145, 5.203, 15.879], [2.691, 8.242, 7.615], [8.355, 8.876, 6.68], [4.831, 10.38, 6.01], [0.05, 10.174, 5.9], [3.861, 9.748, 12.253], [6.27, 8.581, 8.248], [0.687, 0.964, 6.637], [1.841, 9.303, 10.932], [1.42, 2.48, 9.78], [10.127, 7.461, 5.497], [1.55, 7.719, 11.14], [0.096, 8.623, 7.913], [5.405, 4.219, 6.276], [5.686, 4.653, 9.832], [1.073, 3.748, 7.466], [0.381, 2.865, 8.62], [3.674, 9.359, 5.431], [10.024, 4.012, 12.851], [3.021, 3.514, 5.603], [8.39, 8.905, 9.952], [0.8, 4.905, 5.142], [4.775, 4.307, 14.604], [0.547, 7.649, 15.046], [5.433, 9.932, 12.04], [0.868, 6.426, 5.71], [5.622, 2.998, 9.889], [1.425, 3.586, 5.89], [3.498, 0.993, 8.232], [4.831, 1.484, 5.536], [4.603, 10.494, 7.602], [6.929, 0.592, 9.516], [6.742, 6.724, 6.519], [9.913, 8.779, 6.451], [4.023, 2.496, 7.834], [3.441, 0.553, 9.777], [2.56, 4.045, 11.542], [7.109, 1.467, 14.198], [0.32, 2.798, 12.167], [6.857, 8.356, 6.762], [4.744, 5.298, 10.99], [2.586, 6.745, 11.933], [9.684, 3.797, 9.287], [7.267, 4.86, 9.982], [1.055, 6.288, 7.328], [3.448, 5.337, 11.988], [8.852, 4.888, 10.158], [1.317, 7.613, 8.218], [9.052, 7.705, 10.856], [0.813, 2.128, 5.488], [10.5, 7.797, 11.6], [2.126, 0.716, 7.38], [3.919, 5.172, 13.514], [2.338, 1.327, 11.938], [6.137, 9.443, 5.766], [7.578, 2.392, 11.584], [1.55, 7.065, 9.677], [2.877, -0.003, 11.202], [3.992, 2.941, 14.981], [8.146, 8.271, 14.954], [5.452, 5.758, 6.889], [6.444, 1.766, 10.576], [3.242, 7.932, 6.098], [4.287, 6.706, 6.282], [5.875, 9.056, 10.75], [4.372, 2.923, 6.291], [5.309, 5.519, 8.496], [1.708, 2.699, 11.364], [9.202, 6.442, 9.84], [8.618, 1.721, 19.399], [9.581, 7.95, 16.485], [3.445, 2.997, 21.518], [5.195, 4.411, 22.004], [5.023, 5.284, 18.038], [10.344, 2.684, 19.389], [5.195, 9.658, 22.018], [6.949, 5.523, 21.724], [8.775, 5.417, 18.321], [10.444, 2.993, 21.522], [1.695, 4.408, 22.004], [3.56, 8.011, 19.348], [5.058, 1.584, 19.648], [3.445, 0.271, 21.722], [10.44, 8.068, 19.522], [5.194, 8.284, 23.49], [1.633, 0.139, 18.2], [8.691, 3.035, 23.477], [5.238, 0.22, 18.109], [8.704, 4.142, 19.896], [10.446, 1.742, 23.106], [3.444, 8.245, 21.534], [5.191, 3.039, 23.475], [1.696, 9.656, 22.018], [1.619, 5.289, 16.069], [1.73, 6.917, 19.669], [6.984, 4.507, 17.965], [1.729, 5.428, 18.255], [6.159, 3.917, 13.738], [8.697, 4.409, 22.008], [1.694, 5.843, 23.535], [8.78, 9.338, 19.871], [5.196, 0.6, 23.534], [6.942, 2.998, 21.52], [6.942, 8.246, 21.534], [1.693, 1.577, 19.619], [8.735, 6.8, 19.774], [1.696, 0.598, 23.536], [1.698, 3.037, 23.475], [10.575, 9.251, 17.639], [3.445, 6.99, 23.114], [5.115, 4.161, 19.795], [8.7, 5.842, 23.538], [10.445, 0.266, 21.727], [6.947, 0.271, 21.724], [1.706, 4.151, 19.873], [10.405, 4.176, 17.972], [6.764, 9.49, 17.779], [1.563, 9.448, 19.844], [10.446, 5.521, 21.72], [10.443, 8.242, 21.533], [5.195, 5.844, 23.534], [6.905, 2.788, 19.299], [8.694, 9.656, 22.02], [6.945, 1.746, 23.105], [3.358, 4.097, 17.921], [3.399, 2.769, 19.464], [6.49, 1.749, 17.635], [4.746, 0.321, 15.84], [3.446, 1.747, 23.104], [5.238, 9.376, 19.845], [3.444, 5.523, 21.719], [3.404, 6.615, 17.849], [3.392, 9.503, 17.989], [7.11, 8.225, 19.349], [8.695, 0.597, 23.54], [10.447, 6.989, 23.114], [1.695, 8.284, 23.49], [6.947, 6.992, 23.115], [10.686, 1.474, 17.597], [8.69, 8.283, 23.491], [7.948, 7.246, 17.476], [0.543, 5.061, 13.487], [7.398, 2.751, 13.357], [9.125, 4.729, 11.744], [5.465, 6.918, 19.175], [9.457, 5.745, 15.748], [6.351, 7.058, 15.87], [10.491, 6.728, 17.856], [10.983, 5.923, 15.056], [6.316, 9.487, 13.3], [3.285, 1.523, 17.579], [9.906, 2.507, 15.92], [3.53, 1.418, 15.828], [7.978, 8.878, 13.402], [2.107, 0.705, 15.293], [10.822, 0.217, 14.272], [9.034, 3.31, 13.961], [8.078, 7.596, 12.173], [9.116, 10.029, 13.156], [8.554, 0.365, 17.41], [5.517, 1.011, 11.671]]}, "run_times": ["melt and quench of 2 cells with the learned potential PET-MAD, 64 runs (164 atoms): 2,254 to 5,257 s each on 4 vCPUs (AMD EPYC, Intel Xeon).", "r²SCAN relaxation, 126 runs (164 atoms): 85 to 1,202 s each on 16 vCPUs (AMD EPYC, Intel Xeon).", "HSE06 single point, 4 runs (164 atoms): 884 to 1,703 s each on 16 vCPUs (Intel Xeon)."]}